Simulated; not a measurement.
{"formula": "Cs2BeBr4", "space_group": "P2_1/m", "property": "Bader charges", "method": {"name": "r²SCAN+rVV10, with Bader's analysis of the density", "program": "our DFT code", "known_error": "In our tests on over 100 crystals, our DFT code's and VASP's mean charges of an element differed by 0.01 e in the median, and by about 0.3 e at most, in perchlorates, where our DFT code's match a calculation with all the electrons."}, "notes": ["A Bader charge is not an oxidation state: in a salt it's usually smaller, and in an alloy it also counts how the atoms share the space.", "Our own script averages the atoms' charges, and gives any maximum of the density on a bond between two like atoms of a non-metal or metalloid to those atoms.", "The remaining notes are on the crystal's structure and ground state.", "The gap of a halide in r²SCAN+rVV10 is typically 25 to 35% too narrow, by our tests."], "caution": "The crystal's structure or ground state is in some doubt; see the notes after the results.", "structure": {"cell": {"a": 7.029, "b": 7.319, "c": 9.74, "beta": 98.59}, "sites": [["Cs", "2e", 0.1966, 0.25, 0.379], ["Cs", "2e", 0.6891, 0.25, 0.9718], ["Be", "2e", 0.1868, 0.25, 0.7694], ["Br", "2e", 0.1917, 0.25, 0.0004], ["Br", "2e", 0.8924, 0.25, 0.6603], ["Br", "4f", 0.3362, 0.0058, 0.7121]], "relaxed_in": "r²SCAN+rVV10", "starting_structure": "a calculated one from the Alexandria database"}, "values": {"mean_charges_e": {"Cs": 0.85, "Be": 1.68, "Br": -0.85}, "mean_basin_volumes_Å3": {"Cs": 38.6, "Be": 2.1, "Br": 41.6}}, "ground_state": {"method": "r²SCAN+rVV10", "program": "our DFT code", "energy_above_hull_meV_per_atom": 16, "magnetic_order": "none"}, "notes_on_the_results": {"notes": ["The remaining notes are on the crystal's structure and ground state.", "The crystal lies 16 meV per atom above another structure of this formula, one built by analogy with a form of Cs₂ZnBr₄, in space group Pnma."]}, "run_times": {"this_property": ["Our DFT code, r²SCAN+rVV10 single point with Bader charges (14 atoms, 90 k-points): 16 s on 16 vCPUs (Intel Xeon)."]}}